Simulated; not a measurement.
{"formula": "ZrCoGe3", "space_group": "Cmmm", "property": "orbital make-up of the electronic states", "method": {"name": "r²SCAN, with Löwdin's projections of the states", "program": "our DFT code", "known_error": "In our tests on 61 crystals, our DFT code and VASP agreed within 0.05 eV on a centre and 1 point on a share nine times in ten, but another choice of orbitals often changes a share by 10 to 60% of itself, and typically moves a centre by 0.1 eV, or by 0.3 for an early metal's d and 0.7 for a metal's p."}, "notes": ["Our DFT code projects the states on free atoms' orbitals, made orthogonal by Löwdin's method, and our own script averages over energy, so counts and shares are approximate.", "A shell's centre is the mean energy of the middle 80% of its filled states, over all its element's atoms, and its marks are the means around their 10% and 90% points. Its count includes its share of the bonds, so a formally empty shell has one too.", "Energies are from the Fermi level, and states are counted down to −12 eV, or −17 for Zr 4d, Ge 4s and Ge 4p. A shell may have gaps between its marks, so its centre is a mean and needn't be a level. Weight in a distant band can pull a mark far out, and the centre too.", "Densities of states are of both spins, and are converged to about 5%, except beside narrow peaks and in dips. Those at the Fermi level are averaged over about 0.1 eV, so beside a steep edge they take in its tail.", "The rest of the states lies in shells that aren't named, such as most elements' outer s, or in no orbital, as between the atoms. Most metals' empty p shells aren't projected on, so their neighbours' counts and shares take in part of that weight.", "The remaining notes are on the crystal's structure and ground state.", "r²SCAN puts the magnetic metals Cr, Fe and Co too low in energy beside many of their compounds, so one that has been made can seem unstable, most of all where that element is among its competing phases."], "caution": "The crystal's structure or ground state is in some doubt; see the notes after the results.", "structure": {"cell": {"a": 4.008, "b": 21.052, "c": 3.904}, "sites": [["Zr", "4i", 0, 0.1708, 0], ["Co", "4j", 0, 0.387, 0.5], ["Ge", "4i", 0, 0.4412, 0], ["Ge", "4j", 0, 0.0595, 0.5], ["Ge", "4j", 0, 0.283, 0.5]], "relaxed_in": "r²SCAN", "starting_structure": "a calculated one from the Alexandria database"}, "values": {"filled_shells": {"Zr 4d": {"electrons_per_atom": 3.1, "centre_eV": -2.45, "lower_mark_eV": -7.1, "upper_mark_eV": -0.5}, "Co 3d": {"electrons_per_atom": 8.1, "centre_eV": -2.0, "lower_mark_eV": -4.0, "upper_mark_eV": -0.7}, "Ge 4s": {"electrons_per_atom": 1.3, "centre_eV": -9.32, "lower_mark_eV": -12.1, "upper_mark_eV": -4.4}, "Ge 4p": {"electrons_per_atom": 2.8, "centre_eV": -4.07, "lower_mark_eV": -8.9, "upper_mark_eV": -1.3}}, "states_at_the_fermi_level_per_eV_per_atom": 0.3, "mean_states_per_eV_per_atom_in_ranges_from_the_fermi_level": {"−1.5 to 0 eV": 0.67, "−0.3 to 0 eV": 0.34, "0 to 0.3 eV": 0.3, "0 to 1.5 eV": 0.34}, "shares_at_the_fermi_level_percent": {"Zr 4d": 35, "Co 3d": 34, "Ge 4p": 23, "Ge 4s": 4, "the rest": 4}, "states_at_the_fermi_level_per_eV_per_atom_of_its_element": {"Zr 4d": 0.52, "Co 3d": 0.51, "Ge 4s": 0.02, "Ge 4p": 0.12}}, "ground_state": {"method": "r²SCAN", "program": "our DFT code", "energy_above_hull_meV_per_atom": 60, "magnetic_order": "none"}, "notes_on_the_results": {"notes": ["Within 1.5 eV of the Fermi level the density of states, per eV and atom and averaged over about 0.1 eV, is highest (0.98) at the lower end of that range. Within 1.5 eV of the Fermi level it is lowest (0.12) at +0.70 eV.", "The remaining notes are on the crystal's structure and ground state.", "Another structure of this formula, one from Alexandria in space group Pbcm, lies 36 meV per atom below the crystal."]}, "run_times": {"this_property": ["Our DFT code, r²SCAN single point with density of states (10 atoms, 9×9×9 k-mesh, 17×17×17 k-mesh for the density of states): 41 s on 16 vCPUs (AMD EPYC)."]}}